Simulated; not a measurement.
{"formula": "Cd2SeS", "space_group": "P-4m2", "property": "infrared spectrum", "method": {"name": "r²SCAN+rVV10, from the harmonic vibrations at Γ and the Born charges, with the response to a field in r²SCAN", "program": "dft", "known_error": "In our tests of r²SCAN on 200 measured infrared and Raman lines of 41 crystals, half of the frequencies were within 1.6% and nine in ten within 7%, soft ones worst, but no intensity was compared with a measurement."}, "notes": ["By symmetry, the optical modes are A1, seen in Raman spectra alone; and 2B2 + 3E, seen in both Raman and infrared spectra.", "Only a few kinds of bond are examined in naming a mode's motion, so it may also stretch others.", "The lines are at their harmonic, transverse frequencies. Stability away from Γ wasn't calculated. Intensities are areas, averaged over directions and for a mole of the formula as it's written. A relative one has the largest as 100, and is null where symmetry forbids the line. Brackets give the direction of the field that is absorbed. Only the main shares of the kinetic energy are given.", "The remaining notes are on the crystal's structure and ground state.", "The gap in r²SCAN+rVV10 is typically 20 to 30% too narrow, by our tests."], "caution": "Some of these results are doubtful; see the notes after them.", "structure": {"cell": {"a": 4.226, "c": 5.973}, "sites": [["Cd", "2g", 0, 0.5, 0.2621], ["Se", "1a", 0, 0, 0], ["S", "1c", 0.5, 0.5, 0.5]], "relaxed_in": "r²SCAN+rVV10", "starting_structure": "a calculated one from the Open Quantum Materials Database"}, "values": {"infrared_active_lines": 5, "strongest_line_cm-1": 253, "its_intensity_km_per_mol": 317, "total_intensity_km_per_mol": 913, "highest_polar_longitudinal_frequency_cm-1": 284, "lines": [{"frequency_cm-1": 45, "symmetry": "E (⊥ c)", "relative_intensity": 0, "raman_active": true, "kinetic_energy": "Cd 81%"}, {"frequency_cm-1": 145, "symmetry": "A1", "relative_intensity": null, "raman_active": true, "kinetic_energy": "Cd 100%"}, {"frequency_cm-1": 177, "symmetry": "E (⊥ c)", "relative_intensity": 93, "raman_active": true, "kinetic_energy": "Se 61%, Cd 37%", "motion": "stretches Cd–Se"}, {"frequency_cm-1": 177, "symmetry": "B2 (∥ c)", "relative_intensity": 49, "raman_active": true, "kinetic_energy": "Se 70%, Cd 29%", "motion": "stretches Cd–Se"}, {"frequency_cm-1": 253, "symmetry": "E (⊥ c)", "relative_intensity": 100, "raman_active": true, "kinetic_energy": "S 81%, Cd 15%", "motion": "stretches Cd–S"}, {"frequency_cm-1": 254, "symmetry": "B2 (∥ c)", "relative_intensity": 46, "raman_active": true, "kinetic_energy": "S 89%", "motion": "stretches Cd–S"}]}, "ground_state": {"method": "r²SCAN+rVV10", "program": "dft", "energy_above_hull_meV_per_atom": 7, "magnetic_order": "none"}, "notes_on_the_results": {"notes": ["The second strongest line, at 177 cm⁻¹, is 93% as strong as the strongest, so a small error could make them change places.", "The Born charges, as means over directions and each element's atoms, are 2.21 for Cd, −2.09 for Se and −2.33 for S."]}, "run_times": {"this_property": ["r²SCAN+rVV10 finite-difference Γ-point phonons with their ground state (4 atoms, 216 k-points): 23 s on 16 vCPUs (AMD EPYC).", "r²SCAN DFPT permittivity and Born charges with their ground state (4 atoms, 216 k-points, 1,000-point k-mesh for the density and further k-points of its own for the field's response): 80 s on 4 vCPUs (AMD EPYC).", "Together these used 11 vCPU-minutes."]}}